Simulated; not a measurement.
{"series": "A film of a polar (Pca2₁) fluorite-type crystal (111), 6 cation planes thick, at the polar bulk's lattice, between Rh(111) electrodes", "what_changes": "the film", "about": "These values are gathered from the members' own records, and the series may have further members that aren't given here. A pair of members is compared in the methods that have both. The methods disagree on it if two put it in opposite orders, each by more than any stated margin, and it's otherwise too close to tell if one is within that margin. Signs are counted likewise. A percentage is null where the mean size is within the margin. Agreement between methods doesn't show that they're right.", "quantities": [{"quantity": "the electron barrier at the top electrode, with the polarisation pointing towards it, with HSE06's band edges, in eV", "methods_and_checks": ["Each is a shorted, periodic stack at 0 K, relaxed in r²SCAN+rVV10 in VASP from one domain, with interfaces that the learned potential PET-MAD proposed. The other methods are single points on that structure. The electrodes are strained onto the film, by amounts and in cells that can differ between members. An alloy is one ordered arrangement. A stack with an electrode of pure Fe, Co or Ni has collinear spin, and any other has no spin, even if it's magnetic. A barrier is the distance from the Fermi level to the film's band edge, extrapolated to its outermost cations along the straight line of the electrostatic potential at its middle's atoms, whose slope is the field. In a polar (001) fluorite that line is fitted with a tail from each face, which falls to 31% a plane, so its field is the one that the middle would have without the faces' distortions. The values with HSE06's edges are r²SCAN+rVV10's, moved by HSE06's shift of the edge in the film's bulk, so for one bulk their changes are r²SCAN+rVV10's own. These ideal interfaces miss our marks against measured ones, which are rough, oxidised and full of defects. Our 52 barriers with HSE06's edges are a mean of 0.6 eV (28%) off, counting three that we couldn't calculate as wholly wrong, and their changes between electrodes 0.47 eV (94%), with 71% of signs right. In GaN the Fermi level always came out too near the valence band, by up to 1.2 eV. In our own tests, HSE06 in the whole stack differed from its edges alone by a mean of 0.15 eV, and by up to 0.7 (25%). An electrode twice as thick moved two stacks' barriers by up to 0.07 eV (3%), and Quantum ESPRESSO matched VASP's PBEsol barriers to a mean of 0.01 eV (under 1%). Faces of nearly the same energy can have very different barriers, and the search can miss a lower one. Between HfO₂, Hf₀.₅Zr₀.₅O₂ and ZrO₂ on one electrode, beyond the usual shift between those films, 30% of the barriers differed by over 0.25 eV (14% of their mean), and the worst by 2.5 eV, which can reverse the change on switching. So such a difference may come from the face that was found, and not from the film or electrode."], "members": [{"member": "HfO₂", "note": "Its cell has 45 Å², with an electrode strained by up to 3%.", "HSE06's edges on r²SCAN+rVV10's line-up": 2.86}, {"member": "Hf₀.₅Zr₀.₅O₂", "note": "Its cell has 45 Å², with an electrode strained by up to 3%.", "HSE06's edges on r²SCAN+rVV10's line-up": 2.58}, {"member": "ZrO₂", "note": "Its cell has 46 Å², with an electrode strained by up to 4%.", "HSE06's edges on r²SCAN+rVV10's line-up": 2.42}]}, {"quantity": "the electron barrier at the top electrode, with the polarisation pointing towards it, in eV", "methods_and_checks": ["Each is a shorted, periodic stack at 0 K, relaxed in r²SCAN+rVV10 in VASP from one domain, with interfaces that the learned potential PET-MAD proposed. The other methods are single points on that structure. The electrodes are strained onto the film, by amounts and in cells that can differ between members. An alloy is one ordered arrangement. A stack with an electrode of pure Fe, Co or Ni has collinear spin, and any other has no spin, even if it's magnetic. A barrier is the distance from the Fermi level to the film's band edge, extrapolated to its outermost cations along the straight line of the electrostatic potential at its middle's atoms, whose slope is the field. In a polar (001) fluorite that line is fitted with a tail from each face, which falls to 31% a plane, so its field is the one that the middle would have without the faces' distortions. These ideal interfaces miss our marks against measured ones, which are rough, oxidised and full of defects. Our 52 barriers with HSE06's edges are a mean of 0.6 eV (28%) off, counting three that we couldn't calculate as wholly wrong, and their changes between electrodes 0.47 eV (94%), with 71% of signs right. In GaN the Fermi level always came out too near the valence band, by up to 1.2 eV. In our own tests, HSE06 in the whole stack differed from its edges alone by a mean of 0.15 eV, and by up to 0.7 (25%). An electrode twice as thick moved two stacks' barriers by up to 0.07 eV (3%), and Quantum ESPRESSO matched VASP's PBEsol barriers to a mean of 0.01 eV (under 1%). Faces of nearly the same energy can have very different barriers, and the search can miss a lower one. Between HfO₂, Hf₀.₅Zr₀.₅O₂ and ZrO₂ on one electrode, beyond the usual shift between those films, 30% of the barriers differed by over 0.25 eV (14% of their mean), and the worst by 2.5 eV, which can reverse the change on switching. So such a difference may come from the face that was found, and not from the film or electrode."], "members": [{"member": "HfO₂", "note": "Its cell has 45 Å², with an electrode strained by up to 3%.", "r²SCAN+rVV10": 2.44, "PBEsol": 2.16, "LDA": 2.06, "RPBE": 2.27, "TASK": 2.99}, {"member": "Hf₀.₅Zr₀.₅O₂", "note": "Its cell has 45 Å², with an electrode strained by up to 3%.", "r²SCAN+rVV10": 2.16, "PBEsol": 1.88, "LDA": 1.82, "RPBE": 1.94, "TASK": 2.56}, {"member": "ZrO₂", "note": "Its cell has 46 Å², with an electrode strained by up to 4%.", "r²SCAN+rVV10": 2.01, "PBEsol": 1.73, "LDA": 1.69, "RPBE": 1.79, "TASK": 2.38}], "agreement": {"margin": 0.05, "all methods": {"on_each_member's_sign": {"agree": 3, "disagree": 0}, "on_each_pair's_order": {"agree": 3, "disagree": 0}}, "PBEsol against r²SCAN+rVV10": {"on_each_member's_sign": {"agree": 3, "disagree": 0}, "on_each_pair's_order": {"agree": 3, "disagree": 0}, "mean_difference": -0.28, "mean_absolute_difference_as_percent_of_the_mean_size": 12.7, "mean_absolute_difference_in_changes_between_members_as_percent_of_their_mean_size": 0.0}, "LDA against r²SCAN+rVV10": {"on_each_member's_sign": {"agree": 3, "disagree": 0}, "on_each_pair's_order": {"agree": 3, "disagree": 0}, "mean_difference": -0.347, "mean_absolute_difference_as_percent_of_the_mean_size": 15.7, "mean_absolute_difference_in_changes_between_members_as_percent_of_their_mean_size": 14.0}, "RPBE against r²SCAN+rVV10": {"on_each_member's_sign": {"agree": 3, "disagree": 0}, "on_each_pair's_order": {"agree": 3, "disagree": 0}, "mean_difference": -0.203, "mean_absolute_difference_as_percent_of_the_mean_size": 9.2, "mean_absolute_difference_in_changes_between_members_as_percent_of_their_mean_size": 11.6}, "TASK against r²SCAN+rVV10": {"on_each_member's_sign": {"agree": 3, "disagree": 0}, "on_each_pair's_order": {"agree": 3, "disagree": 0}, "mean_difference": 0.44, "mean_absolute_difference_as_percent_of_the_mean_size": 20.0, "mean_absolute_difference_in_changes_between_members_as_percent_of_their_mean_size": 41.9}}}, {"quantity": "the electron barrier at the top electrode, with the polarisation pointing away from it, with HSE06's band edges, in eV", "methods_and_checks": ["Each is a shorted, periodic stack at 0 K, relaxed in r²SCAN+rVV10 in VASP from one domain, with interfaces that the learned potential PET-MAD proposed. The other methods are single points on that structure. The electrodes are strained onto the film, by amounts and in cells that can differ between members. An alloy is one ordered arrangement. A stack with an electrode of pure Fe, Co or Ni has collinear spin, and any other has no spin, even if it's magnetic. A barrier is the distance from the Fermi level to the film's band edge, extrapolated to its outermost cations along the straight line of the electrostatic potential at its middle's atoms, whose slope is the field. In a polar (001) fluorite that line is fitted with a tail from each face, which falls to 31% a plane, so its field is the one that the middle would have without the faces' distortions. The values with HSE06's edges are r²SCAN+rVV10's, moved by HSE06's shift of the edge in the film's bulk, so for one bulk their changes are r²SCAN+rVV10's own. These ideal interfaces miss our marks against measured ones, which are rough, oxidised and full of defects. Our 52 barriers with HSE06's edges are a mean of 0.6 eV (28%) off, counting three that we couldn't calculate as wholly wrong, and their changes between electrodes 0.47 eV (94%), with 71% of signs right. In GaN the Fermi level always came out too near the valence band, by up to 1.2 eV. In our own tests, HSE06 in the whole stack differed from its edges alone by a mean of 0.15 eV, and by up to 0.7 (25%). An electrode twice as thick moved two stacks' barriers by up to 0.07 eV (3%), and Quantum ESPRESSO matched VASP's PBEsol barriers to a mean of 0.01 eV (under 1%). Faces of nearly the same energy can have very different barriers, and the search can miss a lower one. Between HfO₂, Hf₀.₅Zr₀.₅O₂ and ZrO₂ on one electrode, beyond the usual shift between those films, 30% of the barriers differed by over 0.25 eV (14% of their mean), and the worst by 2.5 eV, which can reverse the change on switching. So such a difference may come from the face that was found, and not from the film or electrode."], "members": [{"member": "HfO₂", "note": "Its cell has 45 Å², with an electrode strained by up to 3%.", "HSE06's edges on r²SCAN+rVV10's line-up": 2.76}, {"member": "Hf₀.₅Zr₀.₅O₂", "note": "Its cell has 45 Å², with an electrode strained by up to 3%.", "HSE06's edges on r²SCAN+rVV10's line-up": 2.48}, {"member": "ZrO₂", "note": "Its cell has 46 Å², with an electrode strained by up to 4%.", "HSE06's edges on r²SCAN+rVV10's line-up": 2.3}]}, {"quantity": "the electron barrier at the top electrode, with the polarisation pointing away from it, in eV", "methods_and_checks": ["Each is a shorted, periodic stack at 0 K, relaxed in r²SCAN+rVV10 in VASP from one domain, with interfaces that the learned potential PET-MAD proposed. The other methods are single points on that structure. The electrodes are strained onto the film, by amounts and in cells that can differ between members. An alloy is one ordered arrangement. A stack with an electrode of pure Fe, Co or Ni has collinear spin, and any other has no spin, even if it's magnetic. A barrier is the distance from the Fermi level to the film's band edge, extrapolated to its outermost cations along the straight line of the electrostatic potential at its middle's atoms, whose slope is the field. In a polar (001) fluorite that line is fitted with a tail from each face, which falls to 31% a plane, so its field is the one that the middle would have without the faces' distortions. These ideal interfaces miss our marks against measured ones, which are rough, oxidised and full of defects. Our 52 barriers with HSE06's edges are a mean of 0.6 eV (28%) off, counting three that we couldn't calculate as wholly wrong, and their changes between electrodes 0.47 eV (94%), with 71% of signs right. In GaN the Fermi level always came out too near the valence band, by up to 1.2 eV. In our own tests, HSE06 in the whole stack differed from its edges alone by a mean of 0.15 eV, and by up to 0.7 (25%). An electrode twice as thick moved two stacks' barriers by up to 0.07 eV (3%), and Quantum ESPRESSO matched VASP's PBEsol barriers to a mean of 0.01 eV (under 1%). Faces of nearly the same energy can have very different barriers, and the search can miss a lower one. Between HfO₂, Hf₀.₅Zr₀.₅O₂ and ZrO₂ on one electrode, beyond the usual shift between those films, 30% of the barriers differed by over 0.25 eV (14% of their mean), and the worst by 2.5 eV, which can reverse the change on switching. So such a difference may come from the face that was found, and not from the film or electrode."], "members": [{"member": "HfO₂", "note": "Its cell has 45 Å², with an electrode strained by up to 3%.", "r²SCAN+rVV10": 2.34, "PBEsol": 2.05, "LDA": 1.98, "RPBE": 2.18, "TASK": 2.88}, {"member": "Hf₀.₅Zr₀.₅O₂", "note": "Its cell has 45 Å², with an electrode strained by up to 3%.", "r²SCAN+rVV10": 2.06, "PBEsol": 1.79, "LDA": 1.74, "RPBE": 1.85, "TASK": 2.45}, {"member": "ZrO₂", "note": "Its cell has 46 Å², with an electrode strained by up to 4%.", "r²SCAN+rVV10": 1.89, "PBEsol": 1.63, "LDA": 1.59, "RPBE": 1.68, "TASK": 2.26}], "agreement": {"margin": 0.05, "all methods": {"on_each_member's_sign": {"agree": 3, "disagree": 0}, "on_each_pair's_order": {"agree": 3, "disagree": 0}}, "PBEsol against r²SCAN+rVV10": {"on_each_member's_sign": {"agree": 3, "disagree": 0}, "on_each_pair's_order": {"agree": 3, "disagree": 0}, "mean_difference": -0.273, "mean_absolute_difference_as_percent_of_the_mean_size": 13.0, "mean_absolute_difference_in_changes_between_members_as_percent_of_their_mean_size": 6.7}, "LDA against r²SCAN+rVV10": {"on_each_member's_sign": {"agree": 3, "disagree": 0}, "on_each_pair's_order": {"agree": 3, "disagree": 0}, "mean_difference": -0.327, "mean_absolute_difference_as_percent_of_the_mean_size": 15.6, "mean_absolute_difference_in_changes_between_members_as_percent_of_their_mean_size": 13.3}, "RPBE against r²SCAN+rVV10": {"on_each_member's_sign": {"agree": 3, "disagree": 0}, "on_each_pair's_order": {"agree": 3, "disagree": 0}, "mean_difference": -0.193, "mean_absolute_difference_as_percent_of_the_mean_size": 9.2, "mean_absolute_difference_in_changes_between_members_as_percent_of_their_mean_size": 11.1}, "TASK against r²SCAN+rVV10": {"on_each_member's_sign": {"agree": 3, "disagree": 0}, "on_each_pair's_order": {"agree": 3, "disagree": 0}, "mean_difference": 0.433, "mean_absolute_difference_as_percent_of_the_mean_size": 20.7, "mean_absolute_difference_in_changes_between_members_as_percent_of_their_mean_size": 37.8}}}, {"quantity": "the upward polarisation in the film's middle, as a share of the bulk's at the same strain, after relaxing from the upward state", "methods_and_checks": ["Each is a shorted, periodic stack at 0 K, relaxed in r²SCAN+rVV10 in VASP from one domain, with interfaces that the learned potential PET-MAD proposed. The other methods are single points on that structure. The electrodes are strained onto the film, by amounts and in cells that can differ between members. An alloy is one ordered arrangement. A stack with an electrode of pure Fe, Co or Ni has collinear spin, and any other has no spin, even if it's magnetic. The barriers' changes on switching also miss our mark. Eight are a mean of 0.7 eV (130%) from measured ones, which is worse than guessing no change. SrRuO₃'s screening length on BaTiO₃ is 2.1 and 3.4 times two measured ones. An electrode twice as thick moved two stacks' changes by 0.05 eV (14 and 10%). Faces of nearly the same energy can have very different barriers, and the search can miss a lower one. Between HfO₂, Hf₀.₅Zr₀.₅O₂ and ZrO₂ on one electrode, beyond the usual shift between those films, 30% of the barriers differed by over 0.25 eV (14% of their mean), and the worst by 2.5 eV, which can reverse the change on switching. So such a difference may come from the face that was found, and not from the film or electrode."], "members": [{"member": "HfO₂", "note": "Its cell has 45 Å², with an electrode strained by up to 3%.", "r²SCAN+rVV10": 1.04}, {"member": "Hf₀.₅Zr₀.₅O₂", "note": "Its cell has 45 Å², with an electrode strained by up to 3%.", "r²SCAN+rVV10": 1.05}, {"member": "ZrO₂", "note": "Its cell has 46 Å², with an electrode strained by up to 4%.", "r²SCAN+rVV10": 1.07}]}, {"quantity": "the top electrode's electron barrier with the polarisation pointing away from it, less that with it pointing towards it, in eV", "methods_and_checks": ["Each is a shorted, periodic stack at 0 K, relaxed in r²SCAN+rVV10 in VASP from one domain, with interfaces that the learned potential PET-MAD proposed. The other methods are single points on that structure. The electrodes are strained onto the film, by amounts and in cells that can differ between members. An alloy is one ordered arrangement. A stack with an electrode of pure Fe, Co or Ni has collinear spin, and any other has no spin, even if it's magnetic. A barrier is the distance from the Fermi level to the film's band edge, extrapolated to its outermost cations along the straight line of the electrostatic potential at its middle's atoms, whose slope is the field. In a polar (001) fluorite that line is fitted with a tail from each face, which falls to 31% a plane, so its field is the one that the middle would have without the faces' distortions. A cubic electrode on a perovskite starts from one registry in both polarities, and otherwise each polarity has its own lowest interfaces. A change in their bonding can outweigh the imperfect screening, and reverse the sign. The barriers' changes on switching also miss our mark. Eight are a mean of 0.7 eV (130%) from measured ones, which is worse than guessing no change. SrRuO₃'s screening length on BaTiO₃ is 2.1 and 3.4 times two measured ones. An electrode twice as thick moved two stacks' changes by 0.05 eV (14 and 10%). Faces of nearly the same energy can have very different barriers, and the search can miss a lower one. Between HfO₂, Hf₀.₅Zr₀.₅O₂ and ZrO₂ on one electrode, beyond the usual shift between those films, 30% of the barriers differed by over 0.25 eV (14% of their mean), and the worst by 2.5 eV, which can reverse the change on switching. So such a difference may come from the face that was found, and not from the film or electrode."], "members": [{"member": "HfO₂", "note": "Its cell has 45 Å², with an electrode strained by up to 3%.", "r²SCAN+rVV10": -0.1, "PBEsol": -0.11, "LDA": -0.08, "RPBE": -0.09, "TASK": -0.1}, {"member": "Hf₀.₅Zr₀.₅O₂", "note": "Its cell has 45 Å², with an electrode strained by up to 3%.", "r²SCAN+rVV10": -0.1, "PBEsol": -0.09, "LDA": -0.08, "RPBE": -0.09, "TASK": -0.1}, {"member": "ZrO₂", "note": "Its cell has 46 Å², with an electrode strained by up to 4%.", "r²SCAN+rVV10": -0.12, "PBEsol": -0.11, "LDA": -0.1, "RPBE": -0.11, "TASK": -0.13}], "agreement": {"margin": 0.05, "all methods": {"on_each_member's_sign": {"agree": 3, "disagree": 0}, "on_each_pair's_order": {"agree": 0, "disagree": 0, "too_close_to_tell": 3}}, "PBEsol against r²SCAN+rVV10": {"on_each_member's_sign": {"agree": 3, "disagree": 0}, "on_each_pair's_order": {"agree": 0, "disagree": 0, "too_close_to_tell": 3}, "mean_difference": 0.00333, "mean_absolute_difference_as_percent_of_the_mean_size": 9.4, "mean_absolute_difference_in_changes_between_members_as_percent_of_their_mean_size": null}, "LDA against r²SCAN+rVV10": {"on_each_member's_sign": {"agree": 3, "disagree": 0}, "on_each_pair's_order": {"agree": 0, "disagree": 0, "too_close_to_tell": 3}, "mean_difference": 0.02, "mean_absolute_difference_as_percent_of_the_mean_size": 18.8, "mean_absolute_difference_in_changes_between_members_as_percent_of_their_mean_size": null}, "RPBE against r²SCAN+rVV10": {"on_each_member's_sign": {"agree": 3, "disagree": 0}, "on_each_pair's_order": {"agree": 0, "disagree": 0, "too_close_to_tell": 3}, "mean_difference": 0.01, "mean_absolute_difference_as_percent_of_the_mean_size": 9.4, "mean_absolute_difference_in_changes_between_members_as_percent_of_their_mean_size": null}, "TASK against r²SCAN+rVV10": {"on_each_member's_sign": {"agree": 3, "disagree": 0}, "on_each_pair's_order": {"agree": 0, "disagree": 0, "too_close_to_tell": 3}, "mean_difference": -0.00333, "mean_absolute_difference_as_percent_of_the_mean_size": 3.1, "mean_absolute_difference_in_changes_between_members_as_percent_of_their_mean_size": null}}}, {"quantity": "the top electrode's effective screening length, in Å", "methods_and_checks": ["Each is a shorted, periodic stack at 0 K, relaxed in r²SCAN+rVV10 in VASP from one domain, with interfaces that the learned potential PET-MAD proposed. The other methods are single points on that structure. The electrodes are strained onto the film, by amounts and in cells that can differ between members. An alloy is one ordered arrangement. A stack with an electrode of pure Fe, Co or Ni has collinear spin, and any other has no spin, even if it's magnetic. A barrier is the distance from the Fermi level to the film's band edge, extrapolated to its outermost cations along the straight line of the electrostatic potential at its middle's atoms, whose slope is the field. In a polar (001) fluorite that line is fitted with a tail from each face, which falls to 31% a plane, so its field is the one that the middle would have without the faces' distortions. The effective screening length is ε₀ times the barrier's change on switching, over the displacement field's. A cubic electrode on a perovskite starts from one registry in both polarities, and otherwise each polarity has its own lowest interfaces. A change in their bonding can outweigh the imperfect screening, and reverse the sign. The barriers' changes on switching also miss our mark. Eight are a mean of 0.7 eV (130%) from measured ones, which is worse than guessing no change. SrRuO₃'s screening length on BaTiO₃ is 2.1 and 3.4 times two measured ones. An electrode twice as thick moved two stacks' changes by 0.05 eV (14 and 10%). Faces of nearly the same energy can have very different barriers, and the search can miss a lower one. Between HfO₂, Hf₀.₅Zr₀.₅O₂ and ZrO₂ on one electrode, beyond the usual shift between those films, 30% of the barriers differed by over 0.25 eV (14% of their mean), and the worst by 2.5 eV, which can reverse the change on switching. So such a difference may come from the face that was found, and not from the film or electrode."], "members": [{"member": "HfO₂", "note": "Its cell has 45 Å², with an electrode strained by up to 3%.", "r²SCAN+rVV10": -0.013}, {"member": "Hf₀.₅Zr₀.₅O₂", "note": "Its cell has 45 Å², with an electrode strained by up to 3%.", "r²SCAN+rVV10": -0.013}, {"member": "ZrO₂", "note": "Its cell has 46 Å², with an electrode strained by up to 4%.", "r²SCAN+rVV10": -0.016}]}, {"quantity": "the field along the polarisation, in MV/cm", "methods_and_checks": ["Each is a shorted, periodic stack at 0 K, relaxed in r²SCAN+rVV10 in VASP from one domain, with interfaces that the learned potential PET-MAD proposed. The other methods are single points on that structure. The electrodes are strained onto the film, by amounts and in cells that can differ between members. An alloy is one ordered arrangement. A stack with an electrode of pure Fe, Co or Ni has collinear spin, and any other has no spin, even if it's magnetic. A barrier is the distance from the Fermi level to the film's band edge, extrapolated to its outermost cations along the straight line of the electrostatic potential at its middle's atoms, whose slope is the field. In a polar (001) fluorite that line is fitted with a tail from each face, which falls to 31% a plane, so its field is the one that the middle would have without the faces' distortions. A cubic electrode on a perovskite starts from one registry in both polarities, and otherwise each polarity has its own lowest interfaces. A change in their bonding can outweigh the imperfect screening, and reverse the sign. The barriers' changes on switching also miss our mark. Eight are a mean of 0.7 eV (130%) from measured ones, which is worse than guessing no change. SrRuO₃'s screening length on BaTiO₃ is 2.1 and 3.4 times two measured ones. An electrode twice as thick moved two stacks' changes by 0.05 eV (14 and 10%). Faces of nearly the same energy can have very different barriers, and the search can miss a lower one. Between HfO₂, Hf₀.₅Zr₀.₅O₂ and ZrO₂ on one electrode, beyond the usual shift between those films, 30% of the barriers differed by over 0.25 eV (14% of their mean), and the worst by 2.5 eV, which can reverse the change on switching. So such a difference may come from the face that was found, and not from the film or electrode."], "members": [{"member": "HfO₂", "note": "Its cell has 45 Å², with an electrode strained by up to 3%.", "r²SCAN+rVV10": 0.68, "PBEsol": 0.75, "LDA": 0.56, "RPBE": 0.59, "TASK": 0.71}, {"member": "Hf₀.₅Zr₀.₅O₂", "note": "Its cell has 45 Å², with an electrode strained by up to 3%.", "r²SCAN+rVV10": 0.68, "PBEsol": 0.61, "LDA": 0.57, "RPBE": 0.61, "TASK": 0.7}, {"member": "ZrO₂", "note": "Its cell has 46 Å², with an electrode strained by up to 4%.", "r²SCAN+rVV10": 0.82, "PBEsol": 0.73, "LDA": 0.7, "RPBE": 0.73, "TASK": 0.86}], "agreement": {"margin": 0.3, "all methods": {"on_each_member's_sign": {"agree": 3, "disagree": 0}, "on_each_pair's_order": {"agree": 0, "disagree": 0, "too_close_to_tell": 3}}, "PBEsol against r²SCAN+rVV10": {"on_each_member's_sign": {"agree": 3, "disagree": 0}, "on_each_pair's_order": {"agree": 0, "disagree": 0, "too_close_to_tell": 3}, "mean_difference": -0.03, "mean_absolute_difference_as_percent_of_the_mean_size": 10.6, "mean_absolute_difference_in_changes_between_members_as_percent_of_their_mean_size": null}, "LDA against r²SCAN+rVV10": {"on_each_member's_sign": {"agree": 3, "disagree": 0}, "on_each_pair's_order": {"agree": 0, "disagree": 0, "too_close_to_tell": 3}, "mean_difference": -0.117, "mean_absolute_difference_as_percent_of_the_mean_size": 16.1, "mean_absolute_difference_in_changes_between_members_as_percent_of_their_mean_size": null}, "RPBE against r²SCAN+rVV10": {"on_each_member's_sign": {"agree": 3, "disagree": 0}, "on_each_pair's_order": {"agree": 0, "disagree": 0, "too_close_to_tell": 3}, "mean_difference": -0.0833, "mean_absolute_difference_as_percent_of_the_mean_size": 11.5, "mean_absolute_difference_in_changes_between_members_as_percent_of_their_mean_size": null}, "TASK against r²SCAN+rVV10": {"on_each_member's_sign": {"agree": 3, "disagree": 0}, "on_each_pair's_order": {"agree": 0, "disagree": 0, "too_close_to_tell": 3}, "mean_difference": 0.03, "mean_absolute_difference_as_percent_of_the_mean_size": 4.1, "mean_absolute_difference_in_changes_between_members_as_percent_of_their_mean_size": null}}}]}